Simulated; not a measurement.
{"formula": "Sr3SnSe4", "space_group": "Pmm2", "property": "relaxed structure and formation energy", "method": {"name": "r²SCAN+rVV10", "program": "dft", "known_error": "On compounds with a large volume per atom in our tests, it missed measured formation enthalpies by 0.06 eV per atom and volumes by 1.7% on average. Its competing phases and elements may have used any of our builds. Put on one zero, their energies agreed within 0.13 meV per atom in nine of ten, but about one magnetic run in fifty ended in another state."}, "notes": ["A learned potential took the relaxation's first steps, and DFT finished it. No distortion of lower symmetry was looked for, except any that an order of spins or orbitals brings, so the crystal may be unstable against one.", "The values with spin–orbit coupling rest on a further run, with no atom moved. All the others leave it out.", "The hull is built from a list of measured and predicted phases of these elements, in the same method. Most of those were relaxed by a learned potential and then loosely by DFT, which in a few left the potential's cell as it was.", "A label such as Sr1 counts that element's sites, in the structure's order.", "The formation energy is relative to fcc Sr (ferromagnetic in r²SCAN+rVV10, unlike the real metal; the moments lower that metal by about 8 meV per Sr atom), grey Sn and trigonal Se.", "Our list of phases has no other structure of this formula, so none was compared."], "caution": "Some of these results are doubtful; see the notes after them.", "structure": {"cell": {"a": 4.365, "b": 12.399, "c": 4.412}, "sites": [["Sr", "1a", 0, 0, 0], ["Sr", "2h", 0.5, 0.2528, 0.4968], ["Sn", "1b", 0, 0.5, 0.014], ["Se", "1c", 0.5, 0, 0.4998], ["Se", "1d", 0.5, 0.5, 0.4311], ["Se", "2g", 0, 0.2526, 0.9985]], "relaxed_in": "r²SCAN+rVV10", "before_relaxation": {"source": "a calculated one from the Open Quantum Materials Database", "space_group": "Pmm2", "cell": {"a": 4.392, "b": 12.494, "c": 4.443}, "sites": [["Sr", "1a", 0, 0, 0], ["Sr", "2h", 0.5, 0.2529, 0.4927], ["Sn", "1b", 0, 0.5, 0.0027], ["Se", "1c", 0.5, 0, 0.5005], ["Se", "1d", 0.5, 0.5, 0.4379], ["Se", "2g", 0, 0.2527, 0.9935]]}}, "values": {"formation_energy_eV_per_atom": -1.891, "energy_above_hull_meV_per_atom": 20, "cohesive_energy_eV_per_atom": 4.4, "band_gap_eV": 0.89, "gap_is_direct": false, "least_direct_gap_eV": 0.91, "density_g_per_cm3": 4.85, "volume_Å3_per_atom": 29.85, "magnetic_order": "none", "formation_energy_with_spin_orbit_eV_per_atom": -1.887, "band_gap_with_spin_orbit_eV": 0.81, "least_direct_gap_with_spin_orbit_eV": 0.84, "dimensions_of_bonding": 3, "is_polar": true, "nearest_neighbours_Å": {"Sn–Se": 2.86, "Sr–Se": 3.08}, "neighbours": {"Sr1": "6 Se (4 at 3.10 and 2 at 3.13 Å) [SrSe₆ octahedron]", "Sr2": "6 Se at 3.08 to 3.13 Å [SrSe₆ octahedron, angles 86 to 94°]", "Sn": "6 Se (2 at 2.86, 2 at 3.07 and 2 at 3.37 Å) [SnSe₆ octahedron, uneven bonds, angles 81 to 100°]", "Se1": "6 Sr (4 at 3.10 and 2 at 3.13 Å)", "Se2": "4 Sn (2 at 2.86 and 2 at 3.37 Å) and 2 Sr at 3.08 Å", "Se3": "1 Sn at 3.07 Å and 5 Sr (2 at 3.10, 2 at 3.11 and 1 at 3.13 Å)"}, "lowest_mixture_of_other_formulas": [{"formula": "SrSe", "space_group": "Fm-3m", "share_of_atoms": 0.75, "formation_energy_eV_per_atom": -2.388, "structure_is_from": "the Materials Project"}, {"formula": "SnSe", "space_group": "Pnma", "share_of_atoms": 0.25, "formation_energy_eV_per_atom": -0.478, "structure_is_from": "the Materials Project"}], "energy_above_that_mixture_meV_per_atom": 20}, "notes_on_the_results": {"notes": ["Through its 6 Se, Sr1 shares edges with 12 Sr, and corners with 4 Sr (Sr–Se–Sr 180°) and 2 Sn. Through its 6 Se, Sr2 shares edges with 8 Sr and 4 Sn, and corners with 6 Sr (Sr–Se–Sr 169 to 180°). Through its 6 Se, Sn shares edges with 8 Sr and 4 Sn, and corners with 2 Sr and 4 Sn (Sn–Se–Sn 170°).", "The relaxed crystal is itself among the listed phases, one from OQMD.", "No moments survive from a start with parallel spins.", "The band gap is indirect, from the zone-boundary point k = (0, 0.5, 0.5) to the zone-boundary point k = (0, 0, 0.5). At their nearest, the two edges' k-points lie 0.25 Å⁻¹ apart. The least direct gap lies at the zone-boundary point k = (0, 0, 0.5). Here k is in the reciprocal axes of the conventional cell.", "At its size, the gap in r²SCAN+rVV10 is typically 20 to 40% too narrow, by our tests, and can be under half the real one."]}, "run_times": {"relaxation_and_ground_state": ["The learned potential PET-MAD, first guess at the structure, which DFT may not use (8 atoms): 13 s on 4 vCPUs (AMD EPYC).", "r²SCAN+rVV10 single point, 3 runs (8 atoms): from 15 s (50 k-points) to 21 s (36 k-points, spin-polarised) on 4 vCPUs (AMD EPYC), summing to 53 s.", "r²SCAN+rVV10 relaxation (8 atoms, 80 k-points, 6 steps): 12 s on 16 vCPUs (AMD EPYC).", "r²SCAN+rVV10 single point with band energies (8 atoms, 100 k-points, bands at 118 k-points): 14 s on 16 vCPUs (AMD EPYC).", "r²SCAN+rVV10 single point with band energies (8 atoms, 100 k-points, bands at 20 k-points): 21 s on 4 vCPUs (AMD EPYC).", "r²SCAN+rVV10+SOC single point with band energies (8 atoms, 50 k-points, bands at 9 k-points): 13 s on 16 vCPUs (AMD EPYC).", "r²SCAN+rVV10+SOC single point with band energies (8 atoms, 50 k-points, with a search for the band edges over many further k-points): 6.6 min on 4 vCPUs (Intel Xeon).", "Together these used 43 vCPU-minutes."]}}